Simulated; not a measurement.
{"formula": "Cs2OsBr5Cl", "space_group": "I4mm", "property": "magnetic ground state among collinear orders", "method": {"name": "r²SCAN+rVV10", "program": "dft", "known_error": "On insulators without a U in our tests, it told rightly whether a magnet has a net moment or is an antiferromagnet in 124 of 135, missed measured ordered moments by 0.4 μB on average, and gave an order to 9 of 22 that really have none. Its competing phases and elements may have used any of our builds. Put on one zero, their energies agreed within 0.13 meV per atom in nine of ten, but about one magnetic run in fifty ended in another state."}, "notes": ["The moments are spins alone, and a site's is that within a sphere whose radius is about 0.4 of its atom's shortest bond. That holds only a third to three quarters of a 4d or 5d ion's spin.", "A label such as Br1 counts that element's sites, in the structure's order.", "The values with spin–orbit coupling rest on a further run, with no atom moved and the spins started along c. All the others leave it out.", "The ground state's two gaps alone don't show whether spin–orbit coupling has inverted the bands.", "Without a U, the gap in r²SCAN+rVV10 of a compound with moments on an open d shell can be several times too narrow.", "With spin–orbit coupling a gap in r²SCAN+rVV10 is usually too narrow, unless the bands are inverted, so it needn't be nearer the real one than the gap without.", "The magnetic orders were compared without spin–orbit coupling, which is strong on Os, and can change which is lowest."], "caution": "Some of these results are doubtful; see the notes after them.", "structure": {"cell": {"a": 7.55, "c": 10.267}, "sites": [["Cs", "4b", 0, 0.5, 0], ["Os", "2a", 0, 0, 0.2504], ["Br", "2a", 0, 0, 0.01], ["Br", "8c", 0.2355, 0.2355, 0.2501], ["Cl", "2a", 0, 0, 0.4764]], "relaxed_in": "r²SCAN+rVV10", "starting_structure": "a calculated one from the Alexandria database"}, "values": {"magnetic_order": "antiferromagnetic", "kind_of_order_is_decided_in_this_method": true, "net_moment_μB_per_formula_unit": 0.0, "site_moments_μB": {"Os": [1.19, -1.19], "Br1": [0.06, -0.06], "Cl": [0.08, -0.08]}, "with_spin_orbit": {"sizes_of_spin_moments_μB": {"Os": 1.05}}, "without_it_on_the_same_k_points": {"sizes_of_spin_moments_μB": {"Os": 1.19}}, "list_of_orders": [{"order": "the ground state's order (spins opposed in all of the Os–Os pairs at 7.41 Å)", "energy_meV_per_magnetic_atom": -12.7}, {"order": "spins opposed in half of the Os–Os pairs at 7.41 Å", "energy_meV_per_magnetic_atom": -7.1}, {"order": "parallel spins", "energy_meV_per_magnetic_atom": 0}, {"order": "no moments", "energy_meV_per_magnetic_atom": 591}]}, "ground_state": {"method": "r²SCAN+rVV10", "program": "dft", "energy_above_hull_meV_per_atom": 1}, "notes_on_the_results": {"notes": ["By their coarse meshes of k-points, the list's energies can be several meV off.", "Spins are opposed in all of the Os–Os pairs at 7.41 Å and in none at 7.55 Å. The spins form alternating (001) layers, 5.1 Å apart. With its spins parallel, the net moment is 2.00 μB per formula unit, which counts the spin outside the spheres too.", "This is the lowest state found from four collinear starts. The list's distances and energies, per Os, are from rougher runs with fewer k-points, on the structure relaxed from parallel spins. With the full k-points, and relaxed only where that promised a gain, this state lies 12.5 meV per Os below parallel spins. Relaxing this order promised next to no gain, so its structure is the one to which the parallel start relaxed. In the list, the state at +591 is a metal.", "By the formula's charges, its Os has four 5d electrons, and in an octahedron spin–orbit coupling usually leaves such an ion with no moment (J = 0). So the real crystal may well have no moments on Os, and no order of them. In our tests K₂OsBr₆ and Ba₂YIrO₆ kept their moments even with the coupling, though both are really non-magnetic (Warzanowski et al., doi:10.1103/PhysRevB.108.125120, 2023; and Hammerath et al., arXiv:1707.06027, 2017)."]}}